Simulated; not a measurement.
{"series": "Capture at the (+2/+1) level of Bi on a cation's site, in several hosts", "what_changes": "the host", "about": "These values are gathered from the members' own records, and the series may have further members that aren't given here. A pair of members is compared in the methods that have both. The methods disagree on it if two put it in opposite orders, each by more than any stated margin, and it's otherwise too close to tell if one is within that margin. Signs are counted likewise. A percentage is null where the mean size is within the margin. Agreement between methods doesn't show that they're right.", "quantities": [{"quantity": "the level above the valence band, in eV", "methods_and_checks": ["DFT, in supercells of 120 to 224 sites, with the screened hybrid HSE06, r²SCAN with 1/ε∞ of exact exchange (DD-r²SCAN), the middle-range hybrid HISS and plain r²SCAN. Each has its own band edges and its own curves, along the line between the two charges' minima. A small v is a vacancy. HSE06's levels passed their lab check, missing 55 measured ones, mostly in Si, Ge and GaN, by 0.13 eV on average (10% of the gap), while HISS's and r²SCAN's failed it. HSE06's differences within a host missed by 0.14 eV, nearly their own mean size, its only three in oxides were about 0.4 eV too shallow, and no gate oxide or silicon nitride was checked."], "members": [{"member": "Bi_Ga in zinc-blende GaAs", "HSE06": 0.33, "HISS": 0.5, "r²SCAN": 0.07}, {"member": "Bi_In in zinc-blende InP", "HSE06": 0.29, "DD-r²SCAN": 0.25, "HISS": 0.46, "r²SCAN": 0.02}, {"member": "Bi_B in zinc-blende BAs", "HSE06": 0.63}, {"member": "Bi_Zn in wurtzite ZnO", "note": "It's outside the gap in r²SCAN.", "HSE06": 0.4, "DD-r²SCAN": 0.81, "HISS": 0.83, "r²SCAN": -0.39}, {"member": "Bi_In in bixbyite In₂O₃", "note": "It lies on site 2 of In's 2 kinds (6 O at a mean 2.19 Å in the crystal). Its own record has further notes.", "DD-r²SCAN": 2.16, "HISS": 2.26}, {"member": "Bi_Ga in β-Ga₂O₃", "note": "It lies on site 2 of Ga's 2 kinds (6 O at a mean 2.00 Å in the crystal).", "HSE06": 2.03, "DD-r²SCAN": 2.72, "HISS": 2.73}, {"member": "Bi_La in hexagonal La₂O₃", "note": "+1 is never the stable charge. Its own record has further notes.", "HSE06": 1.92, "DD-r²SCAN": 2.29, "HISS": 2.41, "r²SCAN": 0.98}, {"member": "Bi_Al in rhombohedral LaAlO₃", "note": "+1 is never the stable charge.", "HSE06": 3.05, "DD-r²SCAN": 3.59, "HISS": 3.76, "r²SCAN": 2.28}, {"member": "Bi_Y in bixbyite Y₂O₃", "note": "It lies on site 1 of Y's 2 kinds (6 O at a mean 2.28 Å in the crystal). +1 is never the stable charge.", "HSE06": 1.94, "DD-r²SCAN": 2.68, "HISS": 2.59, "r²SCAN": 1.16}, {"member": "Bi_Al in α-Al₂O₃", "HSE06": 2.53, "DD-r²SCAN": 3.58, "HISS": 3.22, "r²SCAN": 1.68}]}, {"quantity": "the mean of the two charges' relaxation energies, in eV", "methods_and_checks": ["DFT, in supercells of 120 to 224 sites, with the screened hybrid HSE06, r²SCAN with 1/ε∞ of exact exchange (DD-r²SCAN), the middle-range hybrid HISS and plain r²SCAN. Each has its own band edges and its own curves, along the line between the two charges' minima. A small v is a vacancy. These missed their lab check: 20 in HSE06, mostly in GaN, were too large by 0.17 eV on average (53% of their mean), as an offset and not a factor, though changes within a host were good to 28%."], "members": [{"member": "Bi_Ga in zinc-blende GaAs"}, {"member": "Bi_In in zinc-blende InP", "HISS": 0.23}, {"member": "Bi_B in zinc-blende BAs", "HSE06": 0.08, "DD-r²SCAN": 0.09, "HISS": 0.09, "r²SCAN": 0.08}, {"member": "Bi_Zn in wurtzite ZnO", "note": "r²SCAN's rests on an extended curve.", "HSE06": 0.69, "HISS": 0.82, "r²SCAN": 0.51}, {"member": "Bi_In in bixbyite In₂O₃", "note": "It lies on site 2 of In's 2 kinds (6 O at a mean 2.19 Å in the crystal). Its own record has further notes. HSE06's, DD-r²SCAN's, HISS's and r²SCAN's rest on an extended curve.", "HISS": 1.15}, {"member": "Bi_Ga in β-Ga₂O₃", "note": "It lies on site 2 of Ga's 2 kinds (6 O at a mean 2.00 Å in the crystal).", "DD-r²SCAN": 1.32, "HISS": 1.39}, {"member": "Bi_La in hexagonal La₂O₃", "note": "+1 is never the stable charge. Its own record has further notes. r²SCAN's rests on an extended curve.", "HSE06": 1.73, "DD-r²SCAN": 1.86, "HISS": 2.02, "r²SCAN": 1.45}, {"member": "Bi_Al in rhombohedral LaAlO₃", "note": "+1 is never the stable charge.", "HSE06": 1.35, "DD-r²SCAN": 1.43, "r²SCAN": 1.25}, {"member": "Bi_Y in bixbyite Y₂O₃", "note": "It lies on site 1 of Y's 2 kinds (6 O at a mean 2.28 Å in the crystal). +1 is never the stable charge.", "HSE06": 1.33, "DD-r²SCAN": 1.44, "HISS": 1.5}, {"member": "Bi_Al in α-Al₂O₃", "HSE06": 1.46, "DD-r²SCAN": 1.61, "HISS": 1.63, "r²SCAN": 1.32}]}, {"quantity": "the classical barrier to capturing an electron, in eV, where the level is in the gap and the curves give one under 2.5", "methods_and_checks": ["DFT, in supercells of 120 to 224 sites, with the screened hybrid HSE06, r²SCAN with 1/ε∞ of exact exchange (DD-r²SCAN), the middle-range hybrid HISS and plain r²SCAN. Each has its own band edges and its own curves, along the line between the two charges' minima. A small v is a vacancy. These missed their lab check: half of 16 in HSE06 were 0.12 to 2.3 eV where the measured activation energy is under 0.09, so a high one doesn't show that the real capture is slow."], "members": [{"member": "Bi_Ga in zinc-blende GaAs", "note": "HSE06's, DD-r²SCAN's, HISS's and r²SCAN's rest on an extended curve."}, {"member": "Bi_In in zinc-blende InP", "note": "HSE06's, DD-r²SCAN's, HISS's and r²SCAN's rest on an extended curve."}, {"member": "Bi_B in zinc-blende BAs", "note": "HSE06's is over 2.5."}, {"member": "Bi_Zn in wurtzite ZnO", "note": "DD-r²SCAN's and HISS's rest on an extended curve."}, {"member": "Bi_In in bixbyite In₂O₃", "note": "It lies on site 2 of In's 2 kinds (6 O at a mean 2.19 Å in the crystal). Its own record has further notes. HSE06's, DD-r²SCAN's, HISS's and r²SCAN's rest on an extended curve.", "HSE06": 0.0, "DD-r²SCAN": 0.04, "HISS": 0.01, "r²SCAN": 0.0}, {"member": "Bi_Ga in β-Ga₂O₃", "note": "It lies on site 2 of Ga's 2 kinds (6 O at a mean 2.00 Å in the crystal). HSE06's, DD-r²SCAN's, HISS's and r²SCAN's rest on an extended curve."}, {"member": "Bi_La in hexagonal La₂O₃", "note": "+1 is never the stable charge. Its own record has further notes."}, {"member": "Bi_Al in rhombohedral LaAlO₃", "note": "+1 is never the stable charge. r²SCAN's rests on an extended curve."}, {"member": "Bi_Y in bixbyite Y₂O₃", "note": "It lies on site 1 of Y's 2 kinds (6 O at a mean 2.28 Å in the crystal). +1 is never the stable charge. HSE06's, DD-r²SCAN's, HISS's and r²SCAN's rest on an extended curve."}, {"member": "Bi_Al in α-Al₂O₃", "note": "HSE06's is over 2.5."}]}, {"quantity": "the classical barrier to capturing a hole, in eV, where the level is in the gap and the curves give one under 2.5", "methods_and_checks": ["DFT, in supercells of 120 to 224 sites, with the screened hybrid HSE06, r²SCAN with 1/ε∞ of exact exchange (DD-r²SCAN), the middle-range hybrid HISS and plain r²SCAN. Each has its own band edges and its own curves, along the line between the two charges' minima. A small v is a vacancy. These missed their lab check: half of 16 in HSE06 were 0.12 to 2.3 eV where the measured activation energy is under 0.09, so a high one doesn't show that the real capture is slow."], "members": [{"member": "Bi_Ga in zinc-blende GaAs", "DD-r²SCAN": 0.04, "r²SCAN": 0.0}, {"member": "Bi_In in zinc-blende InP", "HSE06": 0.02, "DD-r²SCAN": 0.01, "HISS": 0.08, "r²SCAN": 0.03}, {"member": "Bi_B in zinc-blende BAs"}, {"member": "Bi_Zn in wurtzite ZnO", "HSE06": 0.03, "DD-r²SCAN": 0.0, "HISS": 0.0}, {"member": "Bi_In in bixbyite In₂O₃", "note": "It lies on site 2 of In's 2 kinds (6 O at a mean 2.19 Å in the crystal). Its own record has further notes.", "DD-r²SCAN": 0.35, "HISS": 0.3, "r²SCAN": 0.01}, {"member": "Bi_Ga in β-Ga₂O₃", "note": "It lies on site 2 of Ga's 2 kinds (6 O at a mean 2.00 Å in the crystal).", "r²SCAN": 0.0}, {"member": "Bi_La in hexagonal La₂O₃", "note": "+1 is never the stable charge. Its own record has further notes. r²SCAN's rests on an extended curve.", "HSE06": 0.0, "DD-r²SCAN": 0.06, "HISS": 0.02}, {"member": "Bi_Al in rhombohedral LaAlO₃", "note": "+1 is never the stable charge."}, {"member": "Bi_Y in bixbyite Y₂O₃", "note": "It lies on site 1 of Y's 2 kinds (6 O at a mean 2.28 Å in the crystal). +1 is never the stable charge.", "r²SCAN": 0.0}, {"member": "Bi_Al in α-Al₂O₃", "r²SCAN": 0.06}]}]}